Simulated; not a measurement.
{"formula": "Ba2TeO5", "space_group": "C2", "property": "dielectric response", "method": {"name": "r²SCAN perturbation theory, at 0 K", "program": "dft", "known_error": "In our tests against measurements, in r²SCAN, electronic permittivities of main-group and closed-shell compounds were typically 4% too high (65 crystals), and static ones under 20 were 4% off (85, mostly measured at room temperature)."}, "notes": ["The indices and the reflectance, at normal incidence, hold well below the gap and above the vibrations, and the polarisability is by Clausius and Mossotti's relation. A single permittivity is a mean over directions, and the single index and the reflectance follow from the mean electronic permittivity. The principal indices are listed lowest first, and the birefringence is their spread.", "Tensors have x along a and y in the plane of a and b, and a Born tensor is that of the atom at its site's listed position, with a row for each direction of the field. An element's sites are numbered in the structure's order.", "The listed frequencies are harmonic, at Γ and transverse, with each degenerate set given once. Stability away from Γ wasn't calculated.", "The static permittivity is for a cell that keeps its shape, so it leaves out any part from a piezoelectric strain.", "The values leave out spin–orbit coupling.", "The remaining notes are on the crystal's structure and ground state.", "The gap in r²SCAN is typically 20 to 30% too narrow, by our tests."], "caution": "The crystal's structure or ground state is in some doubt; see the notes after the results.", "values": {"static_permittivity": 7.92, "electronic_permittivity": 2.98, "ionic_permittivity": 4.94, "refractive_index": 1.73, "principal_refractive_indices": [1.685, 1.738, 1.755], "birefringence": 0.07, "reflectance_below_the_gap": 0.071, "electronic_polarisability_Å3_per_formula_unit": 15.5, "static_permittivity_tensor": [[8.96, 0, -0.75], [0, 7.51, 0], [-0.75, 0, 7.3]], "electronic_permittivity_tensor": [[3.07, 0, -0.02], [0, 2.84, 0], [-0.02, 0, 3.03]], "born_charges_e": [{"site": "Ba", "mean": 2.58, "tensor": [[2.64, -0.03, -0.02], [0.1, 2.43, 0.07], [0.08, -0.08, 2.68]]}, {"site": "Te", "mean": 3.84, "tensor": [[4.55, 0, 0.18], [0, 3.39, 0], [-0.05, 0, 3.59]]}, {"site": "O1", "mean": -1.71, "tensor": [[-1.77, 0, -0.55], [0, -2.24, 0], [-0.46, 0, -1.12]]}, {"site": "O2", "mean": -1.78, "tensor": [[-1.8, -0.04, 0.23], [0.06, -1.11, -0.33], [0.23, -0.1, -2.41]]}, {"site": "O3", "mean": -1.87, "tensor": [[-2.23, -0.06, -0.03], [-0.17, -1.89, -0.03], [-0.05, -0.03, -1.51]]}], "infrared_active_frequencies_cm-1": [91, 95, 111, 115, 126, 143, 158, 161, 180, 221, 239, 353, 373, 387, 418, 428, 581, 612, 692, 695, 726], "permittivity_that_each_adds": [0.06, 0.46, 0.39, 0.24, 0.17, 1.17, 0.04, 0.7, 0.13, 0.01, 0.03, 0.43, 0.35, 0.25, 0.14, 0.0, 0.0, 0.14, 0.15, 0.04, 0.04], "other_optical_frequencies_cm-1": [], "highest_polar_longitudinal_frequency_cm-1": 753}, "structure": {"cell": {"a": 11.067, "b": 5.206, "c": 6.698, "beta": 122.28}, "sites": [["Ba", "4c", 0.2209, 0, 0.7391], ["Te", "2a", 0, 0.9785, 0], ["O", "2a", 0, 0.6226, 0], ["O", "4c", 0.0337, 0.1015, 0.2889], ["O", "4c", 0.202, 0.0001, 0.1255]], "relaxed_in": "r²SCAN", "starting_structure": "a calculated one from the Alexandria database"}, "ground_state": {"method": "r²SCAN", "program": "dft", "energy_above_hull_meV_per_atom": 101, "magnetic_order": "none"}, "notes_on_the_results": {"notes": ["Of the 4.94 that the ions add to the mean permittivity, 1.17 comes from the vibration at 143 cm⁻¹ (kinetic energy 40% O, 36% Ba and 24% Te), 0.70 from that at 161 cm⁻¹ (42% O, 30% Ba and 28% Te) and 0.46 from that at 95 cm⁻¹ (61% Ba, 23% O and 15% Te). The polar vibrations' mean frequency, weighted by what each adds and taken over inverse squares, is 152 cm⁻¹.", "The lowest optical vibration's kinetic energy is 85% Ba and 14% O, and the highest one's 94% O.", "The remaining notes are on the crystal's structure and ground state.", "Another structure of this formula, one from OQMD in space group C2/c, lies 63 meV per atom below the crystal."]}, "run_times": {"this_property": ["r²SCAN DFPT Γ-point phonons, permittivity and Born charges with their ground state (8 atoms, 60 k-points, further k-points of its own for the field's response): 22 s on 16 vCPUs (Intel Xeon)."]}}